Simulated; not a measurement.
{"material": "amorphous B₀.₉La₀.₁O₁.₅ on GaN", "family": "amorphous insulators on GaN and silicon carbide", "design": {"channel": "GaN", "host": "B", "guest": "La", "share": 0.1, "nitrogen": 0}, "what": "one cell of amorphous B₀.₉La₀.₁O₁.₅", "formula": "La5B45O75", "method": "Quenched from the melt with the learned potential PET-MAD, which also gave the vibrations, and relaxed with its cell in r²SCAN (our DFT code). The gap with vibrations is from one snapshot, so its difference from the gap at rest is noisy. A gap is at Γ. It passes over one filled level for every 20 anions, and up to as many empty ones that are spread over fewer than ten atoms. The optical permittivity is from r²SCAN in VASP.", "check_against_measurements": {"summary": "Barriers for holes were compared with 18 photoemission values from three groups, mostly of simple oxides on GaN. A change of insulator within one group's values was 0.63 eV off, against 1.03 eV for predicting no change, but among the metal oxides alone it was hardly better than predicting no change. Barriers for electrons failed the same check (1.6 eV off, no better than no change), and oxynitrides, the interface's own dipole and the other properties are unchecked.", "properties": {"barrier for holes": {"bar": "missed, with an error in a change of 0.63 eV, where 0.5 was allowed and predicting no change gives 1.03", "least_change_taken_as_resolved": "0.65 eV"}}, "failed": {"barrier for electrons": "an error in a change of 1.63 eV, against a bar of 0.50 and 1.60 for predicting no change"}}, "known_limit": "Against 12 measured cases on GaN and SiC, ten of this method's conduction edges were within about 0.8 eV, as often high as low. MgO's was about 3 eV too low, and that of an oxide of Al and Ti 1.5 eV too high. So a change in the barrier for electrons between insulators was no better than predicting none.", "caveats": ["By our own rule, a cell is partly crystallised if its cations' strongest Bragg peak is over half a perfect crystal's. Glassy ones have 0.15 to 0.4 of it, and some lie between.", "The hybrid's gaps of these glasses can miss those of real films by about 2 eV either way. Silica's is 9.9 eV against a measured 8.9 (Afanas'ev and Stesmans, 2000), and MgO's barriers on GaN are 2.3 eV for holes and 0.1 for electrons, against a measured 1.2 and 2.8 (Supardan and colleagues, 2019)."], "quench_ps": 13.8, "partly_crystallised": false, "density_g_cm3": 2.21, "optical_permittivity_zz": 2.152, "gap_ev": {"r2scan": 5.239, "hse06": 6.624, "dielectric_dependent_pbe0": 9.469, "dielectric_dependent_pbe0_with_vibrations": 9.27}, "cations": {"B": {"anions_around": 3.0, "median_bond_angstrom": 1.372}, "La": {"anions_around": 7.6, "median_bond_angstrom": 2.574}}, "largest_force_left_ev_angstrom": 0.11, "structure_from_learned_potential": {"lattice_angstrom": [[12.412, 0.0, 0.0], [0.0, 12.412, 0.0], [0.0, 0.0, 12.412]], "sites_fractional": [["B", 0.331, 0.171, 0.4821], ["O", 0.0921, 0.673, 0.9854], ["O", 0.53, 0.7014, 0.4252], ["O", 0.1811, 0.0438, 0.0995], ["B", 0.3085, 0.9996, 0.8252], ["O", 0.6989, 0.1516, 0.7597], ["O", 0.128, 0.7004, 0.5288], ["B", 0.7052, 0.3739, 0.8173], ["O", 0.869, 0.5293, 0.6819], ["La", 0.8413, 0.292, 0.3977], ["B", 0.7748, 0.8888, 0.7837], ["O", 0.3109, 0.4028, 0.0048], ["O", 0.2543, 0.7373, 0.066], ["B", 0.9638, 0.4199, 0.1915], ["O", 0.2454, 0.7162, 0.8773], ["B", 0.7503, 0.703, 0.3044], ["O", 0.5393, 0.1417, 0.0528], ["O", 0.7461, 0.1754, 0.5669], ["O", 0.0241, 0.4065, 0.0989], ["O", 0.0107, 0.854, 0.7162], ["O", 0.7149, 0.4166, 0.4658], ["B", 0.0388, 0.301, 0.1396], ["O", 0.2674, 0.7496, 0.2565], ["La", 0.6387, 0.8505, 0.5986], ["O", 0.4736, 0.5177, 0.907], ["B", 0.6542, 0.8702, 0.2914], ["O", 0.0025, 0.0648, 0.1756], ["O", 0.0594, 0.1896, 0.4105], ["B", 0.2047, 0.782, 0.5247], ["O", 0.6299, 0.5728, 0.994], ["B", 0.3117, 0.7981, 0.8404], ["B", 0.564, 0.6459, 0.3379], ["O", 0.9427, 0.7304, 0.589], ["B", 0.2923, 0.1782, 0.911], ["B", 0.9276, 0.9668, 0.9046], ["O", 0.6714, 0.9089, 0.7661], ["B", 0.6801, 0.4023, 0.1785], ["B", 0.1038, 0.1144, 0.1617], ["O", 0.6718, 0.9821, 0.2999], ["O", 0.0045, 0.5603, 0.5363], ["B", 0.0145, 0.1028, 0.4621], ["B", 0.4977, 0.51, 0.2061], ["B", 0.7305, 0.0389, 0.376], ["O", 0.5157, 0.0606, 0.6204], ["O", 0.7503, 0.1417, 0.3474], ["B", 0.6915, 0.4828, 0.9894], ["O", 0.3601, 0.1684, 0.9965], ["B", 0.8159, 0.0767, 0.5408], ["O", 0.3728, 0.2518, 0.5518], ["B", 0.9005, 0.6059, 0.1992], ["O", 0.7354, 0.8079, 0.3375], ["O", 0.9997, 0.0086, 0.8305], ["O", 0.0894, 0.017, 0.6629], ["O", 0.3764, 0.0725, 0.4815], ["La", 0.4017, 0.8417, 0.3281], ["O", 0.9437, 0.6311, 0.1017], ["B", 0.7519, 0.1293, 0.6684], ["O", 0.974, 0.3164, 0.238], ["B", 0.0493, 0.6613, 0.0864], ["O", 0.3913, 0.0095, 0.7511], ["O", 0.7234, 0.4256, 0.0774], ["O", 0.5873, 0.4477, 0.2152], ["B", 0.3965, 0.3991, 0.0734], ["O", 0.3233, 0.4424, 0.8174], ["B", 0.2131, 0.7225, 0.1697], ["O", 0.1822, 0.8836, 0.5614], ["B", 0.0313, 0.9616, 0.7389], ["B", 0.027, 0.67, 0.5529], ["O", 0.7608, 0.9974, 0.4736], ["O", 0.8301, 0.0886, 0.0971], ["O", 0.8478, 0.6792, 0.26], ["O", 0.6716, 0.6277, 0.3119], ["O", 0.0933, 0.2189, 0.1039], ["O", 0.1092, 0.6793, 0.177], ["O", 0.2606, 0.2749, 0.8689], ["O", 0.5029, 0.9326, 0.4813], ["O", 0.767, 0.3619, 0.7243], ["O", 0.2474, 0.2015, 0.4214], ["O", 0.9099, 0.501, 0.239], ["O", 0.4112, 0.5941, 0.7443], ["O", 0.5274, 0.7169, 0.6583], ["La", 0.6816, 0.1467, 0.1635], ["B", 0.8376, 0.422, 0.6714], ["O", 0.4627, 0.3113, 0.0805], ["B", 0.9291, 0.0442, 0.0942], ["B", 0.4711, 0.0768, 0.7217], ["B", 0.1142, 0.9677, 0.5668], ["O", 0.5083, 0.1596, 0.7846], ["O", 0.486, 0.5971, 0.2737], ["O", 0.1677, 0.1374, 0.2606], ["B", 0.6166, 0.4373, 0.4759], ["B", 0.2666, 0.0134, 0.1484], ["O", 0.6172, 0.3082, 0.8295], ["O", 0.5191, 0.4594, 0.4909], ["O", 0.2713, 0.9013, 0.8545], ["O", 0.7293, 0.3243, 0.2361], ["O", 0.8216, 0.8196, 0.7009], ["O", 0.9121, 0.1199, 0.4923], ["O", 0.2558, 0.0882, 0.8607], ["O", 0.2994, 0.4419, 0.5604], ["O", 0.5585, 0.6786, 0.8474], ["B", 0.6082, 0.2058, 0.7884], ["B", 0.2986, 0.3728, 0.8996], ["O", 0.4126, 0.4851, 0.1413], ["O", 0.7307, 0.4498, 0.8897], ["B", 0.1969, 0.7101, 0.9758], ["O", 0.0741, 0.0106, 0.4734], ["B", 0.9262, 0.8024, 0.6714], ["O", 0.5672, 0.8335, 0.2438], ["B", 0.4548, 0.2056, 0.0405], ["B", 0.4653, 0.0205, 0.5285], ["B", 0.5544, 0.5947, 0.9137], ["B", 0.4006, 0.5199, 0.824], ["O", 0.8218, 0.0434, 0.6534], ["O", 0.3472, 0.9802, 0.198], ["O", 0.4056, 0.7834, 0.7898], ["O", 0.8348, 0.9173, 0.8721], ["O", 0.9568, 0.9782, 0.0094], ["B", 0.9339, 0.5036, 0.5933], ["O", 0.3047, 0.7584, 0.4921], ["B", 0.335, 0.3496, 0.556], ["O", 0.9048, 0.3931, 0.5815], ["B", 0.4791, 0.6977, 0.7632], ["B", 0.1587, 0.1726, 0.3597], ["La", 0.4105, 0.6134, 0.5492]]}, "structure_after_r2scan": {"lattice_angstrom": [[12.262, 0.39, 0.259], [0.39, 13.043, -0.68], [0.259, -0.68, 11.24]], "sites_fractional": [["B", 0.2782, 0.1675, 0.5402], ["O", 0.0932, 0.6778, 0.9194], ["O", 0.5915, 0.7281, 0.4802], ["O", 0.1913, 0.0309, 0.1443], ["B", 0.304, 0.0555, 0.842], ["O", 0.6903, 0.1625, 0.7267], ["O", 0.1274, 0.6844, 0.5594], ["B", 0.7055, 0.3892, 0.8039], ["O", 0.8674, 0.512, 0.6794], ["La", 0.8234, 0.2136, 0.3117], ["B", 0.7802, 0.9043, 0.8129], ["O", 0.3212, 0.4381, 0.0616], ["O", 0.2365, 0.747, 0.0352], ["B", 0.9801, 0.4068, 0.1656], ["O", 0.2066, 0.8005, 0.8464], ["B", 0.7617, 0.7015, 0.2309], ["O", 0.5658, 0.1761, 0.0137], ["O", 0.7396, 0.1453, 0.5089], ["O", 0.0665, 0.3783, 0.082], ["O", 0.0061, 0.8467, 0.6943], ["O", 0.7731, 0.3708, 0.4491], ["B", 0.0715, 0.2895, 0.141], ["O", 0.2498, 0.7179, 0.2385], ["La", 0.6063, 0.8739, 0.6244], ["O", 0.4654, 0.5699, 0.9698], ["B", 0.6209, 0.8361, 0.2183], ["O", 0.0059, 0.0957, 0.2051], ["O", 0.0046, 0.1326, 0.4488], ["B", 0.2103, 0.7401, 0.5254], ["O", 0.6389, 0.6023, 0.0328], ["B", 0.291, 0.8669, 0.8597], ["B", 0.6127, 0.6648, 0.3779], ["O", 0.9333, 0.6961, 0.6126], ["B", 0.3013, 0.2338, 0.9225], ["B", 0.9539, 0.9807, 0.9061], ["O", 0.6759, 0.9391, 0.8278], ["B", 0.693, 0.3964, 0.1632], ["B", 0.1195, 0.1218, 0.1987], ["O", 0.6077, 0.944, 0.2128], ["O", 0.0326, 0.5364, 0.5534], ["B", 0.9769, 0.0319, 0.4255], ["B", 0.5306, 0.5153, 0.264], ["B", 0.6554, 0.0121, 0.2988], ["O", 0.5012, 0.0721, 0.6064], ["O", 0.6745, 0.1037, 0.264], ["B", 0.6837, 0.5064, 0.9878], ["O", 0.3763, 0.214, 0.004], ["B", 0.7668, 0.0292, 0.4703], ["O", 0.3419, 0.2476, 0.5872], ["B", 0.9124, 0.5754, 0.1237], ["O", 0.7286, 0.7998, 0.2108], ["O", 0.0086, 0.0101, 0.8084], ["O", 0.0984, 0.9776, 0.618], ["O", 0.3251, 0.0703, 0.5189], ["La", 0.3805, 0.7911, 0.3427], ["O", 0.9697, 0.5742, 0.0159], ["B", 0.7273, 0.1126, 0.6198], ["O", 0.9825, 0.3189, 0.2288], ["B", 0.059, 0.6316, 0.0172], ["O", 0.4046, 0.0452, 0.7792], ["O", 0.7179, 0.4314, 0.0537], ["O", 0.6246, 0.4579, 0.2474], ["B", 0.4158, 0.4247, 0.1182], ["O", 0.3143, 0.5014, 0.8718], ["B", 0.2013, 0.7024, 0.1368], ["O", 0.1894, 0.8376, 0.4875], ["B", 0.0373, 0.946, 0.7085], ["B", 0.0313, 0.6428, 0.575], ["O", 0.683, 0.9781, 0.4058], ["O", 0.8444, 0.0998, 0.104], ["O", 0.8539, 0.6631, 0.1662], ["O", 0.7097, 0.6493, 0.3121], ["O", 0.1341, 0.2039, 0.1226], ["O", 0.1107, 0.6436, 0.1229], ["O", 0.2763, 0.3296, 0.8872], ["O", 0.4464, 0.9183, 0.5052], ["O", 0.7933, 0.3497, 0.7294], ["O", 0.1728, 0.1912, 0.5222], ["O", 0.9122, 0.491, 0.1871], ["O", 0.3956, 0.6475, 0.8065], ["O", 0.5207, 0.7503, 0.7158], ["La", 0.6779, 0.0464, 0.0434], ["B", 0.8677, 0.4051, 0.6795], ["O", 0.4908, 0.3431, 0.0877], ["B", 0.9486, 0.063, 0.1063], ["B", 0.4679, 0.1085, 0.7226], ["B", 0.1151, 0.9205, 0.5071], ["O", 0.5009, 0.1997, 0.7735], ["O", 0.5247, 0.6017, 0.3507], ["O", 0.1582, 0.1528, 0.3169], ["B", 0.6948, 0.4301, 0.4944], ["B", 0.266, 0.9899, 0.2017], ["O", 0.6171, 0.3307, 0.8123], ["O", 0.6176, 0.4881, 0.547], ["O", 0.2556, 0.9702, 0.8669], ["O", 0.7409, 0.3091, 0.1892], ["O", 0.8136, 0.8275, 0.7187], ["O", 0.8718, 0.0103, 0.4092], ["O", 0.2525, 0.1518, 0.8653], ["O", 0.3746, 0.4364, 0.5953], ["O", 0.5424, 0.7247, 0.9224], ["B", 0.6052, 0.2314, 0.7685], ["B", 0.3042, 0.4222, 0.9419], ["O", 0.4343, 0.4964, 0.2128], ["O", 0.7001, 0.4849, 0.8652], ["B", 0.1796, 0.7406, 0.9326], ["O", 0.0583, 0.9521, 0.4152], ["B", 0.9181, 0.7909, 0.6768], ["O", 0.538, 0.7781, 0.2286], ["B", 0.479, 0.2442, 0.0331], ["B", 0.4231, 0.0173, 0.5393], ["B", 0.549, 0.638, 0.9749], ["B", 0.3893, 0.5751, 0.8849], ["O", 0.758, 0.0072, 0.5992], ["O", 0.3396, 0.9503, 0.2571], ["O", 0.3964, 0.8371, 0.8656], ["O", 0.8528, 0.9402, 0.899], ["O", 0.9995, 0.9984, 0.0134], ["B", 0.962, 0.4801, 0.6073], ["O", 0.3157, 0.7031, 0.5173], ["B", 0.3533, 0.3455, 0.5935], ["O", 0.9635, 0.3728, 0.6096], ["B", 0.4653, 0.7439, 0.8311], ["B", 0.112, 0.1578, 0.427], ["La", 0.4642, 0.6108, 0.5914]]}, "run_times": ["r²SCAN and HSE06 on the channel's crystal in our DFT code (4 atoms): 11 s on 16 vCPUs (Intel Xeon).", "melt, quench and vibrations of the glass with PET-MAD, 6 runs (125 atoms): 1,026 to 1,188 s each on 4 vCPUs (Intel Xeon).", "r²SCAN relaxation of the glass in our DFT code, 6 runs (125 atoms): 302 to 1,343 s each on 16 vCPUs (AMD EPYC, Intel Xeon).", "levels of the glass in our DFT code, once with HSE06 and twice with dielectric-dependent PBE0, 6 runs (125 atoms): 295 to 780 s each on 16 vCPUs (Intel Xeon).", "melt and quench of the insulator on the channel with PET-MAD, 10 runs (307 atoms): 1,076 to 1,894 s each on 16 vCPUs (AMD EPYC, Intel Xeon).", "r²SCAN relaxation of the stack in our DFT code, 10 runs (397 atoms): 549 to 1,030 s each on 16 vCPUs (Intel Xeon)."]}